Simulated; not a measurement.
{"formula": "Ca", "space_group": "Fm-3m", "property": "surface energy and work function", "of": {"face": "(1 1 1)", "termination": "Ca, with Ca at 3.21 Å beneath it as cut"}, "method": {"name": "r²SCAN on a slab", "program": "dft", "known_error": "In our r²SCAN tests, work functions were 0.2 eV too low on average and up to 0.7 (37 faces of 16 crystals), and five elements' mean surface energies within 21% of measurement; compounds' are untested."}, "notes": ["The surface stress is rough: in our test on one face of a metal, it went from 0.8 to 1.9 N/m with the mesh and the thickness.", "The cut breaks 22.3 Ca–Ca (3.94 Å) bonds per nm², for the two new faces together.", "The slab is bare and stoichiometric. A learned potential (PET-OMat) chose its cut and starting positions, from which r²SCAN relaxed it. A reconstruction may have been missed, and no other thickness was tried."], "values": {"surface_energy_J_per_m2": 0.5, "work_function_eV": 3.06, "tensile_surface_stress_averaged_over_directions_N_per_m": 0.0, "outer_atoms_move_out_from_slab_middle_A": {"Ca": -0.05}}, "measured": ["The measured work function is 2.87 eV, on a polycrystal (quoted by Tran et al., arXiv:1902.07811, 2019).", "A measured value depends on the face, and on how clean and flat the surface was.", "Measured on Ca (Fm-3m): work function 2.76 eV (mean of several measurements).", "Measured on Ca (Fm-3m): work function 2.87 eV (photoelectric).", "Measured on Ca (Fm-3m): work function 2.87 eV."], "structure": {"cell": {"a": 5.568}, "sites": [["Ca", "4a", 0, 0, 0]], "relaxed_in": "r²SCAN", "starting_structure": "a measured one from the Crystallography Open Database", "slab": {"atoms": 5, "thickness_A": 16.1, "surface_cell": {"a": 3.94, "b": 3.94, "gamma": 120.0}}}, "ground_state": {"method": "r²SCAN", "program": "dft", "energy_above_hull_meV_per_atom": 0, "magnetic_order": "none"}, "run_times": {"this_property": ["The learned potential PET-OMat, first guess at the structure, which DFT may not use (1 atom): 6 s on 4 vCPUs (AMD EPYC).", "The learned potential PET-OMat, screening and relaxations of candidate slabs, 3 runs (at most 112 atoms): from 11 s (1 face) to 22 s (7 faces) on 16 vCPUs (AMD EPYC), summing to 47 s.", "r²SCAN relaxation in a fixed cell, 2 runs (100 k-points, cell with vacuum, 3 steps): 30 s (6 atoms) and 33 s (5 atoms) on 4 vCPUs (Intel Xeon).", "r²SCAN relaxation in a fixed cell, 2 runs (cell with vacuum): 13 s (8 atoms, 70 k-points, 2 steps) and 15 s (16 atoms, 40 k-points, 4 steps) on 16 vCPUs.", "r²SCAN single point, 6 runs: from 17 s (5 atoms, 196 k-points, cell with vacuum) to 54 s (8 atoms, 140 k-points, cell with vacuum) on 4 vCPUs (Intel Xeon), summing to 3.0 min.", "r²SCAN single point, 2 runs: 11 s (2 atoms, 2,310 k-points) and 36 s (16 atoms, 70 k-points, cell with vacuum) on 16 vCPUs.", "Together these used 49 vCPU-minutes.", "These runs were for 4 cuts of its faces together."]}}